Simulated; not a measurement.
{"formula": "CsAu(SeO4)2", "space_group": "C2/m", "property": "elastic stiffness", "method": {"name": "r²SCAN, from the stresses under strains of about 1% with the atoms relaxed, at 0 K", "program": "dft", "known_error": "In our tests of r²SCAN on semiconductors and insulators without moments, the bulk modulus was typically 6% from the measured one (167 crystals), and the shear modulus 4%, mostly too high (57)."}, "notes": ["The constants are the independent ones, in Voigt's notation, with x along a and y in the plane of a and b.", "The first three moduli are a polycrystal's, as Hill's means of Reuss's and Voigt's bounds, and they give the sound speeds and the Debye temperature. The hydrostatic bulk modulus is a single crystal's, in the limit of zero pressure. The minimum conductivity is Cahill's estimate of what vibrations alone would carry in the same solid fully disordered, at high temperature, and isn't the crystal's.", "An elastically stable crystal can still have unstable vibrations.", "The values leave out spin–orbit coupling.", "The remaining notes are on the crystal's structure and ground state.", "In our tests on compounds of Rh, Ir, Pd, Pt or Au with oxygen or a halogen, the gap in r²SCAN was typically 30 to 50% narrower than HSE06's, which may itself be too wide."], "caution": "Some of these results are doubtful; see the notes after them.", "values": {"bulk_modulus_GPa": 23.5, "shear_modulus_GPa": 13.8, "young_modulus_GPa": 34.6, "poisson_ratio": 0.25, "elastically_stable": true, "elastic_constants_GPa": {"C11": 25.9, "C12": 16.7, "C13": 9.2, "C22": 124, "C23": 12.9, "C33": 31.4, "C44": 12.7, "C55": 8.6, "C66": 14.2, "C15": 0.5, "C25": 7.3, "C35": 2.4, "C46": 5.7}, "density_g_per_cm3": 4.98, "hydrostatic_bulk_modulus_GPa": 18.3, "bulk_modulus_bounds_GPa": [18.3, 28.7], "shear_modulus_bounds_GPa": [11.0, 16.6], "universal_anisotropy_index": 3.1, "bulk_over_shear_modulus": 1.71, "young_moduli_along_x_y_z_GPa": [21.7, 106, 27.3], "linear_compressibilities_along_x_y_z_per_TPa": [29.1, 2.35, 23.1], "longitudinal_sound_speed_km_per_s": 2.9, "transverse_sound_speed_km_per_s": 1.66, "mean_sound_speed_km_per_s": 1.85, "debye_temperature_K": 213, "minimum_lattice_thermal_conductivity_W_per_m_K": 0.52}, "structure": {"cell": {"a": 10.831, "b": 5.298, "c": 7.909, "beta": 115.32}, "sites": [["Cs", "2a", 0, 0, 0], ["Au", "2d", 0, 0.5, 0.5], ["Se", "4i", 0.1949, 0, 0.6446], ["O", "4i", 0.1758, 0, 0.4314], ["O", "4i", 0.3467, 0, 0.8111], ["O", "8j", 0.1124, 0.2482, 0.6918]], "relaxed_in": "r²SCAN", "starting_structure": "a calculated one, made by putting other elements into a structure from the Materials Project or the Crystallography Open Database and relaxing it with the learned potential PET-OMat"}, "ground_state": {"method": "r²SCAN", "program": "dft", "energy_above_hull_meV_per_atom": 0, "magnetic_order": "none"}, "notes_on_the_results": {"notes": ["The crystal is so anisotropic that its polycrystal's moduli are only a rough guide."]}, "run_times": {"this_property": ["r²SCAN relaxation in a fixed cell for the elastic constants, 9 runs (12 atoms, 100 k-points): from 14 s (6 steps) to 31 s (7 steps) on 16 vCPUs (Intel Xeon), summing to 3.3 min."]}}